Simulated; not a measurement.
{"formula": "WMoS4", "space_group": "Amm2", "property": "core-level binding energy in X-ray photoemission", "of": {"line": "Mo 3d5/2"}, "method": {"name": "HSE06 without the valence electrons' spin–orbit coupling, with a core electron taken out of one atom in a supercell of 48 atoms, and the valence electrons relaxed (ΔSCF)", "program": "dft", "known_error": "In our tests without moments, this calculation in HSE06 put 15 measured lines of elements past Ti too low by 0.4 to 2.8 eV, so only differences between one element's crystals should be set against measurements."}, "notes": ["The hole leaves the supercell charged. The DFT code adds 0.14 eV for its periodic images, with the electrons' permittivity of 5.3 to 13.9 that it gives in r²SCAN.", "Counted from the valence band's top, an energy tells as much of that top as of the atom's charge, and a spectrum that is counted from the Fermi level would lie higher.", "The energies are the calculation's own, with no measured line to set their scale. In the supercell, the DFT code's search for a lower state of the electrons was off. Satellites, vibrations and surfaces are left out.", "The remaining notes are on the crystal's structure and ground state.", "The gap in r²SCAN+rVV10 is typically 20 to 30% too narrow, by our tests."], "caution": "The crystal's structure or ground state is in some doubt; see the notes after the results.", "values": {"binding_energy_from_the_valence_band_top_eV": 227.61, "counted_from": "the valence band's top"}, "structure": {"cell": {"a": 3.179, "b": 12.642, "c": 5.488}, "sites": [["W", "2a", 0, 0, 0], ["Mo", "2b", 0.5, 0, 0.4978], ["S", "4d", 0, 0.1233, 0.3319], ["S", "4e", 0.5, 0.1231, 0.8329]], "relaxed_in": "r²SCAN+rVV10", "starting_structure": "a calculated one from the Open Quantum Materials Database"}, "ground_state": {"method": "r²SCAN+rVV10", "program": "dft", "energy_above_hull_meV_per_atom": 3, "magnetic_order": "none"}, "notes_on_the_results": {"notes": ["The same calculation in plain r²SCAN gives 229.29 eV. Part of that difference is the core's own, and alike in all of the element's crystals.", "The remaining notes are on the crystal's structure and ground state.", "The crystal's relaxation moved far from the starting structure."]}, "run_times": {"this_property": ["HSE06 single point (6 atoms, 64 k-points): 12 s on 16 vCPUs (AMD EPYC).", "r²SCAN DFPT permittivity and Born charges with their ground state (6 atoms, 320 k-points, further k-points of its own for the field's response): 15 s on 16 vCPUs (AMD EPYC).", "pydefect, image-charge correction: 2 s on 4 vCPUs (AMD EPYC).", "HSE06 ΔSCF core-level binding energy from a ground state and a spin-polarised core-hole run (48 atoms, 8 k-points): 12 min on 32 vCPUs (AMD EPYC).", "r²SCAN+rVV10 single point (6 atoms, 64 k-points): 6 s on 4 vCPUs (AMD EPYC).", "r²SCAN single point (6 atoms, 64 k-points): 6 s on 4 vCPUs (AMD EPYC).", "r²SCAN ΔSCF core-level binding energy from a ground state and a spin-polarised core-hole run (48 atoms, 8 k-points): 75 s on 16 vCPUs (AMD EPYC).", "Together these used 7.1 vCPU-hours."]}}